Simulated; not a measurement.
{"formula": "TlBa2FeO5", "space_group": "Cmc2_1", "property": "band gap", "method": {"name": "HSE06, without phonons or spin–orbit coupling, but for the values that name the coupling", "program": "dft", "known_error": "In our tests on 44 magnetic insulators of 3d metals, HSE06 missed the measured gap, mostly an edge of absorption, by 0.7 eV on average, and was usually too wide."}, "notes": ["Whether the gap is direct is judged in the zone of the magnetic cell, which is twice as large as the crystal's primitive cell and folds its bands.", "Excitations within a partly filled d shell can absorb light far below this gap.", "That is with the moments along c, and is only an estimate, since a magnet's band edges may be other states in the two methods.", "The remaining notes are on the crystal's structure and ground state.", "r²SCAN+U can choose the wrong magnetic order, or give one to a crystal that really has none."], "structure": {"cell": {"a": 3.511, "b": 15.579, "c": 10.78}, "sites": [["Tl", "4a", 0, 0.2157, 0], ["Ba", "4a", 0, 0.1115, 0.3383], ["Ba", "4a", 0, 0.1257, 0.7096], ["Fe", "4a", 0, 0.4468, 0.5714], ["O", "4a", 0, 0.0425, -0.0004], ["O", "4a", 0, 0.2913, 0.3652], ["O", "4a", 0, 0.328, 0.6318], ["O", "4a", 0, 0.354, 0.0214], ["O", "4a", 0, 0.4976, 0.726]], "relaxed_in": "r²SCAN+U (U = 2.5 eV on Fe)", "starting_structure": "a calculated one from the Alexandria database"}, "values": {"band_gap_eV": 2.67, "gap_type": "indirect, but nearly direct", "least_direct_gap_eV": 2.68, "band_gap_with_spin_orbit_eV": 2.67, "sizes_of_the_largest_moments_within_atomic_spheres_μB": {"Fe": 3.73, "O": 0.23}}, "ground_state": {"method": "r²SCAN+U", "program": "dft", "energy_above_hull_meV_per_atom": 49, "band_gap_eV": 1.78, "band_gap_with_spin_orbit_eV": 1.78, "magnetic_order": "antiferromagnetic"}, "notes_on_the_results": {"notes": ["Spin–orbit coupling doesn't change the gap in r²SCAN+U on this structure, and so is taken not to change HSE06's."]}, "run_times": {"this_property": ["HSE06 single point with band energies (36 atoms, 12 k-points, bands at 7 k-points, spin-polarised): 2.1 min on 32 vCPUs (Intel Xeon)."]}}